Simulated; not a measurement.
{"property": "core-level binding energies and their shifts (XPS)", "surface": "bare Cu(111)", "species": "SbI3 (antimony triiodide), after a reaction on the surface. It is split into Sb (bonded to the surface's Cu) and 3 × I (bonded to the surface's Cu). Within the adsorbate 3 I–Sb bonds opened.", "structure_from": "r²SCAN+rVV10 in our DFT code relaxed it, after a search with a learned potential. That search was for the whole adsorbate and met this product on the way, so other products may lie lower, and the barrier to it wasn't calculated. In that functional it lies at -5.31 eV from the clean slab and the free adsorbate.", "series": ["Core levels of the products of the adsorption of compounds of Sb on bare Cu(111), changing the ligands", "Core levels of the products of the adsorption of the compounds MI3 on bare Cu(111), changing the central atom M", "Core levels of the products of the adsorption of SbI3 on the metals, nitrides and oxides that meet in selective deposition, changing the surface"], "slab": "The slab was cut from the bulk crystal, with 4 atomic layers. The lowest 2 are held at the bulk's places. Here its cell has 64 Cu, Sb and 3 I in all, on 0.88 nm², which makes 1.14 of the added species per nm².", "definition": "A binding energy is the energy that takes one electron out of that atom's core shell, with the other electrons relaxed and the nuclei held, as in the main line of an X-ray photoelectron spectrum (XPS). It counts from the Fermi level. For a shift from a gas, the clean face's work function is added. A shift is this line less the other, so that a positive one is a higher binding energy. Its initial-state part is the change in the depth of the shell's Kohn–Sham level without a hole, and its final-state part is the rest, which is negative where the hole is better screened. Satellites, multiplets and vibrations are left out.", "method": "Plane-wave PAW DFT in VASP 6.6.1, in r²SCAN, RPBE and PBEsol, all on that one structure, with a cutoff of 450 eV, real-space projectors, Gaussian smearing of 0.15 eV, a shifted 4×4 mesh, and the Coulomb kernel cut off across the vacuum. The PAW files are Cu, Sb_d_GW and I. Each energy is the difference of two self-consistent total energies, with and without the hole (ΔSCF). The hole is spherical and has no spin, and the rest of the core is frozen. The runs have no spin. The electron goes to the Fermi level. Our own classical correction, for a charge and its mirror image with the calculated dipole, takes out the repulsion of the hole's periodic images. Charges are Bader's, from critic2, and count the hole's own. They're only a rough guide to a shift, since a hole makes its atom's basin swell, and the border between two atoms of one element moves easily. So a species' gain of Bader electrons overstates what the hole draws from the slab, most of all where its atom is bonded to the surface. A bond here is a distance within about 0.4 Å of the sum of two covalent radii.", "scale": "The calculation gives only differences, so each functional is made to match one measured line of each element, which no shift depends on: Sb 3d5/2 at 528.2 eV from the Fermi level in antimony (as given by the X-Ray Data Booklet); I 3d5/2 at 627.56 eV in HI gas (as given by Beach, 1985); Cu 2p3/2 at 932.7 eV from the Fermi level in copper (as given by the X-Ray Data Booklet).", "known_errors": "Our lab check was on faces of metals, clean and with atoms or small molecules. r²SCAN missed 19 measured shifts of the substrate's own top atoms by 0.07 eV on average, or 20% of their mean size (RPBE by 0.06 eV and PBEsol by 0.06 eV), and by 0.1 at most, and had the right sign in 15 of the 15 of 0.2 eV or more. It missed 34 binding energies by 0.20 eV on average, or 0.05% (RPBE by 0.26 eV and PBEsol by 0.27 eV), and by 0.7 at most. In a change of those from one species or surface to another it missed by 0.29 eV, or 23% of the changes' mean size. That met our own marks. It had no case like this one, with such a species on this sort of substrate, so these values' errors may be larger. The scale of Sb is set in a metallic crystal, and carries over to other materials less well. On such scales r²SCAN's binding energies of gases were off from measurements by -0.1 to +0.1 eV for Sn, -1.2 to -0.3 eV for Ti, -1.1 to -0.3 eV for Cr, +0.3 to +0.4 eV for Fe and +0.2 to +0.9 eV for Co (at most 0.3%), and no other element was tested. A distance between such a line and another element's has that error too, and shifts between like compounds should be surer. On the molecules by which we chose the PAW files, r²SCAN's shifts differed on average from those of all-electron PySCF, whose whole core relaxes, by 0.01 eV for Sb (0%; 3 molecules; 0.03 eV in the final-state part alone), 0.05 eV for I (1%; 3 molecules; 0.32 eV in the final-state part alone) and 0.09 eV for Cu (16%; 3 molecules; 0.10 eV in the final-state part alone). In tests on Al, Cu or Ru, a line moved by 0.02 eV on average and 0.07 at most with the holes twice as far apart, at the same coverage (6 holes, in PBEsol); by 0.01 eV on average and 0.02 at most with a finer k-mesh (6 holes, in PBEsol); by 0.04 eV on average and 0.14 at most with a cutoff of 600 eV and exact projectors (6 holes, in r²SCAN). At the top of a tall species the holes' distance moved one by 0.11 eV. No thicker slab of a metal was tested. No shift of a surface species from a free molecule was checked against measurements, and such a one also has the error of the face's vacuum level. The lines are for this coverage, and include the field of the species in the other cells. In three PBEsol tests outside metals, a quarter of the coverage moved a line by 0.14 to 0.37 eV, or 14 to 27% of the species' change to the vacuum level. A line also depends on its structure: bonds 0.02 Å shorter moved one molecule's Hf 4f by 0.22 eV.", "substrate": {"about": "Its own lines are of a hole in a supercell of 64 atoms of the bulk crystal, at the slab's calculated lattice. The scales' crystals have lattices of their own, so even a pure metal's line can differ a little from the one that sets its scale.", "binding_energy_eV": {"Cu 2p3/2": {"r²SCAN": 932.8, "RPBE": 932.81, "PBEsol": 932.81}}, "clean_face's_work_function_eV": {"r²SCAN": 4.85, "RPBE": 4.61, "PBEsol": 4.92}, "work_function_with_the_species_in_r²SCAN_eV": 4.73}, "lines": [{"line": "Sb 3d5/2", "atom": "Sb1", "which_is": "Sb, bonded to 3 Cu of the surface", "atoms_like_it_with_itself": 1, "bond_lengths_ang": {"surface Cu": [2.5, 2.51, 2.51]}, "height_over_the_clean_face's_outermost_heavy_atom_ang": 2.0, "binding_energy_eV": {"r²SCAN": 526.94, "RPBE": 527.1, "PBEsol": 527.19}, "shifts": [{"from": "free SbI3's Sb bonded to 3 I", "eV": {"r²SCAN": -4.79, "RPBE": -4.69, "PBEsol": -4.42}, "initial-state_part_in_r²SCAN_eV": -1.84, "final-state_part_in_r²SCAN_eV": -2.95}], "in_r²SCAN": {"bader_charge_without_and_with_the_hole_e": [0.09, -0.19], "species'_gain_of_bader_electrons_with_the_hole": 1.27, "correction_for_the_hole's_images_already_included_eV": 0.0}}, {"line": "I 3d5/2", "atom": "I2", "which_is": "I, bonded to 3 Cu of the surface", "atoms_like_it_with_itself": 3, "bond_lengths_ang": {"surface Cu": [2.66, 2.66, 2.67]}, "height_over_the_clean_face's_outermost_heavy_atom_ang": 2.3, "binding_energy_eV": {"r²SCAN": 619.35, "RPBE": 619.43, "PBEsol": 619.41}, "shifts": [{"from": "free SbI3's I bonded to Sb", "eV": {"r²SCAN": -1.91, "RPBE": -2.02, "PBEsol": -1.81}, "initial-state_part_in_r²SCAN_eV": 0.43, "final-state_part_in_r²SCAN_eV": -2.34}], "in_r²SCAN": {"bader_charge_without_and_with_the_hole_e": [-0.3, 0.06], "species'_gain_of_bader_electrons_with_the_hole": 0.76, "correction_for_the_hole's_images_already_included_eV": -0.01}}, {"line": "Cu 2p3/2", "atom": "Cu3", "which_is": "surface Cu bonded to 9 Cu, and to I of the species", "atoms_like_it_with_itself": 9, "bond_lengths_ang": {"Cu": "2.47 to 2.54", "species I": [2.66]}, "height_over_the_clean_face's_outermost_heavy_atom_ang": 0.0, "binding_energy_eV": {"r²SCAN": 932.7, "RPBE": 932.7, "PBEsol": 932.7}, "shifts": [{"from": "the substrate's own line", "eV": {"r²SCAN": -0.1, "RPBE": -0.11, "PBEsol": -0.11}, "initial-state_part_in_r²SCAN_eV": -0.26, "final-state_part_in_r²SCAN_eV": 0.16}], "in_r²SCAN": {"bader_charge_without_and_with_the_hole_e": [0.07, 0.58], "correction_for_the_hole's_images_already_included_eV": 0.0}}, {"line": "Cu 2p3/2", "atom": "Cu4", "which_is": "surface Cu bonded to 9 Cu, and to Sb of the species", "atoms_like_it_with_itself": 3, "bond_lengths_ang": {"Cu": "2.44 to 2.60", "species Sb": [2.5]}, "height_over_the_clean_face's_outermost_heavy_atom_ang": 0.0, "binding_energy_eV": {"r²SCAN": 932.88, "RPBE": 932.9, "PBEsol": 932.9}, "shifts": [{"from": "the substrate's own line", "eV": {"r²SCAN": 0.08, "RPBE": 0.08, "PBEsol": 0.09}, "initial-state_part_in_r²SCAN_eV": 0.1, "final-state_part_in_r²SCAN_eV": -0.02}], "in_r²SCAN": {"bader_charge_without_and_with_the_hole_e": [-0.08, 0.43], "correction_for_the_hole's_images_already_included_eV": 0.0}}], "agreement_of_the_functionals": {"shifts_whose_sign_they_agree_on": 3, "shifts_whose_sign_they_disagree_on": 0, "other_shifts_within_0.1_eV_of_zero_in_one_or_more": 1, "their_mean_span": "0.15 eV, or 9% of the shifts' mean size"}, "clean_face's_top_atoms'_binding_energies_in_r²SCAN_eV": ["Cu bonded to 9 Cu, 0.0 Å deep: 932.48", "Cu bonded to 12 Cu, 2.0 Å deep: 932.77"], "structure": {"about": "In Å, with z along the outward normal. The atoms with lines are numbered, and the rest of the species and the slab's nearest atoms follow.", "cell_ang": [[10.07, 0.0, 0.0], [-5.035, 8.721, 0.0], [0.0, 0.0, 19.0]], "atoms": ["Sb1 0.00 0.00 0.00", "I2 2.54 -4.34 0.28", "Cu3 3.77 0.73 -1.95", "Cu4 -1.30 0.75 -2.00", "I 5.03 -0.02 0.28", "I 7.54 -4.35 0.27", "Cu -2.52 1.46 -3.99", "Cu 6.30 0.73 -1.94", "Cu 2.52 -5.83 -1.94", "Cu 1.30 0.75 -2.00", "Cu 2.55 1.46 -3.99", "Cu -2.48 -1.44 -1.97", "Cu 0.01 2.87 -1.97", "Cu 7.56 -5.83 -1.95", "Cu 5.04 2.90 -2.04", "Cu 0.00 -1.50 -2.00", "Cu 5.05 1.43 -4.01", "Cu -1.24 -0.74 -4.03", "Cu 0.02 1.44 -4.03", "Cu 2.49 -1.44 -1.97", "Cu 3.79 -0.74 -4.00", "Cu 5.04 -1.47 -1.96", "Cu 8.83 -3.63 -1.95", "Cu 1.25 -3.64 -1.95", "Cu 3.79 -3.63 -1.96", "Cu 6.29 -3.63 -1.96", "Cu -3.75 -0.74 -4.00", "Cu -1.24 3.62 -4.00", "Cu 3.79 3.63 -4.02", "Cu 1.28 -0.74 -4.03"]}, "run_times": ["the ground state of a slab in VASP, in PBEsol and then RPBE and then r²SCAN (68 atoms): 3,340 s on 16 vCPUs (AMD EPYC).", "a core hole of a slab in VASP, in PBEsol and then RPBE and then r²SCAN, 4 runs (68 atoms): 1,935 to 2,437 s each on 16 vCPUs (AMD EPYC, Intel Xeon)."]}